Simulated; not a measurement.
{"formula": "CaCrSi2O6", "space_group": "C2/c", "property": "altermagnetism and spin splitting", "method": {"name": "r²SCAN+U (U = 1 eV on Cr)", "program": "dft", "known_error": "Its classing of a given order agreed with a second analysis for all 137 antiferromagnets in our tests, so it is as sure as the calculated order and structure."}, "notes": ["The remaining notes are on the crystal's structure and ground state.", "In our tests on oxides, the gap in r²SCAN with a U missed measured ones by 0.5 eV on average, and was about as often too wide as too narrow.", "r²SCAN+U can choose the wrong magnetic order, or give one to a crystal that really has none."], "caution": "The crystal's structure or ground state is in some doubt; see the notes after the results.", "values": {"is_altermagnet": false, "largest_spin_moment_within_a_sphere_μB": 3.15}, "structure": {"cell": {"a": 9.955, "b": 9.253, "c": 5.216, "beta": 106.08}, "sites": [["Ca", "4e", 0, 0.1978, 0.25], ["Cr", "4e", 0, 0.5946, 0.25], ["Si", "8f", 0.2145, 0.0925, 0.7749], ["O", "8f", 0.1171, 0.4044, 0.137], ["O", "8f", 0.1386, 0.2408, 0.6736], ["O", "8f", 0.1548, 0.0217, 0.0164]], "relaxed_in": "r²SCAN+U (U = 1 eV on Cr)", "starting_structure": "a calculated one from the Materials Project"}, "ground_state": {"method": "r²SCAN+U", "program": "dft", "energy_above_hull_meV_per_atom": 77, "magnetic_order": "antiferromagnetic"}, "notes_on_the_results": {"notes": ["In the calculated order, spins are opposed in all of the Cr–Cr pairs at 3.14 Å. The real crystal's pattern can be another.", "It isn't an altermagnet, since a translation takes one spin's atoms to the other's, which makes the two spins' bands the same at every k-point. None of the orders that were searched is one.", "The remaining notes are on the crystal's structure and ground state.", "The lowest calculated mixture of competing phases rests on the fitted energy of Cr, with which that metal's compounds are usually off by 0.1 eV for each of its atoms, and seldom by over 0.3. Alloys and other metal-rich compounds of Cr are left out in r²SCAN+U, and one of them might lower the mixture."]}}